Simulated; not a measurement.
{"formula": "RuAl5", "space_group": "I4/mcm", "property": "Mössbauer parameters", "of": {"nucleus": "99Ru"}, "method": {"name": "r²SCAN", "program": "dft", "known_error": "In our tests its isomer shifts missed 11 measured ones by 0.06 mm/s on average, of a range of 1.9."}, "notes": ["The parameters are for atoms at rest. Velocities are for the γ ray of 89.4 keV. The coupling is eQVzz, for the excited level's tabulated quadrupole moment Q of +231 mb (Stone, IAEA, INDC(NDS)-0833, 2021).", "The isomer shift is against Ru metal, from the density at the nucleus by a straight line that is fitted to the measured shifts of 11 sites. Four of those are complex ions, which we calculated in salts of our own choice. We haven't compared this nucleus's calculated couplings with measured ones."], "values": {"sites": {"Ru": {"isomer_shift_mm_per_s": -0.22, "quadrupole_coupling_mm_per_s": 0.26, "Vzz_1e21_V_per_m2": 3.37, "asymmetry": 0, "Vzz_axis": "along c (towards a neighbouring Al)"}}}, "structure": {"cell": {"a": 6.396, "c": 9.699}, "sites": [["Ru", "4a", 0, 0, 0.25], ["Al", "4c", 0, 0, 0], ["Al", "16l", 0.1541, 0.6541, 0.1467]], "relaxed_in": "r²SCAN", "starting_structure": "a calculated one from the Alexandria database"}, "ground_state": {"method": "r²SCAN", "program": "dft", "energy_above_hull_meV_per_atom": 59, "magnetic_order": "none"}, "notes_on_the_results": {"notes": ["By Löwdin's projections, Ru's d orbitals hold 7.74 electrons, and dxy + dx²−y² − (dxz + dyz)/2 − dz² is +0.04, with z along the axis of Vzz. These counts move charge from anions to cations, so they compare only between sites with like neighbours, and to about 0.03 electron. A positive imbalance makes Vzz more positive, but uneven p orbitals, which aren't counted, often outweigh it."]}, "run_times": {"this_property": ["r²SCAN single point with electric field gradients (12 atoms, 10×10×10 k-mesh): 5 s on 16 vCPUs (AMD EPYC).", "r²SCAN single point with electric field gradients (12 atoms, 432 k-points): 8 s on 4 vCPUs (AMD EPYC).", "r²SCAN single point (12 atoms, 432 k-points): 12 s on 4 vCPUs (AMD EPYC).", "Together these used 2.7 vCPU-minutes."]}}